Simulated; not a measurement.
{"formula": "LaNbO4", "space_group": "C2/c", "property": "the electronic and static permittivities, Born charges and optical vibrations at Γ", "method": {"name": "the dielectric response, starting from the crystal as relaxed in r²SCAN+rVV10", "program": "our DFT code", "run_in": "r²SCAN+rVV10", "as_run": ["Our DFT code calculated the response to a field by perturbation theory in r²SCAN, and the vibrations at Γ from displacements in r²SCAN+rVV10, for the relaxed crystal."], "by_quantity": ["birefringence: r²SCAN, of the electrons alone, at long wavelengths; in size", "electronic permittivity: r²SCAN", "refractive index: r²SCAN, of the electrons alone, at long wavelengths"], "in_general": "Perturbation theory gives the electronic permittivity and, except in most magnets, the Born charges. Where it can't take the ground state's functional, another stands in. Harmonic vibrations give the ions' part. Against measurements, r²SCAN's electronic permittivity was typically 5% off (HSE06's 2%), at worst 31% high or 66% low, and the top frequency 3%. Across 120 crystals, r²SCAN's static permittivity was typically 4% off below 20, and 21% above. Our DFT code gives the electrons' response and force constants. A repeat uses VASP. Our own scripts take slopes where runs give only forces or Berry phases, impose symmetry and sum rules, find the modes, and apply Gonze and Lee's formulas."}, "notes": ["Our DFT code calculated the response to a field by perturbation theory in r²SCAN, and the vibrations at Γ from displacements in r²SCAN+rVV10, for the relaxed crystal."], "structure": {"cell": {"a": 7.324, "b": 11.474, "c": 5.193, "beta": 130.76}, "sites": [["La", "4e", 0, 0.1298, 0.25], ["Nb", "4e", 0, 0.6034, 0.25], ["O", "8f", 0.1497, 0.2949, 0.6618], ["O", "8f", 0.2357, 0.4675, 0.1864]], "relaxed_in": "r²SCAN+rVV10", "starting_structure": "a measured one from the Crystallography Open Database"}, "values": {"electronic_permittivity": "4.48 (in r²SCAN)", "static_permittivity": 23.1, "refractive_index": "2.116 (in r²SCAN)", "birefringence": "0.101 (in r²SCAN)", "lowest_optical_vibration_at_Γ_in_cm⁻¹": 108, "highest_vibration_at_Γ_without_the_longitudinal_shift_in_cm⁻¹": 802, "highest_vibration_at_Γ_with_the_longitudinal_shift_in_cm⁻¹": 828}, "notes_on_the_results": {"notes": ["Electronic permittivity ε∞, with the ions held: 4.30 along b, and from 4.40 to 4.73 in the plane of a and c, with a mean of 4.48. Well below the gap and above the vibrations, the mean gives a refractive index of 2.116, and the birefringence is 0.101.", "Born charges in e, as means over directions: La +4.58, Nb +5.42 (principal values +4.71, +5.17 and +6.39), O1 −2.49 (principal values −4.30, −1.99 and −1.18), O2 −2.51 (principal values −3.88, −1.88 and −1.78).", "Static permittivity, with the ions free and the cell held: 13.9 along b, and from 15.5 to 39.9 in the plane of a and c, with a mean of 23.1. Of the 18.6 that the ions add to the mean, 9.52 comes from the vibration at 108 cm⁻¹ (kinetic energy 84% O) and 1.57 from that at 162 cm⁻¹ (82% O and 17% La). The polar vibrations' mean frequency, weighted by what each adds and taken over inverse squares, is 137 cm⁻¹.", "Optical vibrations at Γ, without the longitudinal shift, run from 108 to 802 cm⁻¹, and number 33. The lowest one's kinetic energy is 84% O, and the highest one's 96% O. With the field that a long polar wave brings, the highest frequency in any direction is 828 cm⁻¹, and that vibration's kinetic energy is 81% O and 18% Nb."]}, "run_times": {"this_calculation": ["Our DFT code, r²SCAN+rVV10 finite-difference Γ-point phonons with their ground state (12 atoms, 60 k-points): 34 s on 16 vCPUs (AMD EPYC).", "Our DFT code, r²SCAN DFPT permittivity and Born charges with their ground state (12 atoms, 60 k-points, 60-point k-mesh for the density and further k-points of its own for the field's response): 5 s on 16 vCPUs (AMD EPYC).", "Together these used 10 vCPU-minutes."]}}